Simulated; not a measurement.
{"formula": "LiSr4B3N6", "space_group": "Im-3m", "property": "surface energy and band edges", "of": {"face": "(2 1 1)", "termination": "half a plane of N, with half a plane of Sr2B2 at 0.55 Å, N at 0.97 Å, half a plane of N at 1.09 Å and LiSr2B at 2.07 Å beneath it as cut"}, "method": {"name": "r²SCAN on a slab, with HSE06 for the band edges that are marked so", "program": "dft", "known_error": "In our tests on ten faces, ionisation energies were on average 0.4 eV off in HSE06 and 0.8 in r²SCAN, and up to 1.1 and 1.7 too low (MgO), and seven faces' affinities 0.3 and 0.4 eV off on average, and up to 0.9 and 1.2; the surface energy is untested."}, "notes": ["The band edges are the crystal's own, and leave out the face's states in the gap.", "The cut isn't flat, but goes round some atoms.", "The cut breaks 17.7 Sr–N (2.68 Å) and 5.9 Li–N (2.38 Å) bonds per nm², for the two new faces together.", "The slab is bare and stoichiometric. A learned potential (PET-OMat) chose its cut and starting positions, from which r²SCAN relaxed it, with its middle held. A reconstruction may have been missed.", "The remaining notes are on the crystal's structure and ground state.", "The gap in r²SCAN is typically 20 to 30% too narrow, by our tests."], "caution": "Some of these results are doubtful; see the notes after them.", "values": {"surface_energy_J_per_m2": 0.96, "ionisation_energy_eV": 4.02, "electron_affinity_eV": 1.43, "ionisation_energy_hse06_eV": 4.49, "electron_affinity_hse06_eV": 1.28, "gap_at_face_eV": 2.23, "filled_surface_states_above_valence_top_eV": 0.24, "empty_surface_states_below_conduction_bottom_eV": 0.11, "tensile_surface_stress_averaged_over_directions_N_per_m": 0.1, "outer_atoms_move_out_from_slab_middle_A": {"N": -0.89}}, "structure": {"cell": {"a": 7.445}, "sites": [["Li", "2a", 0, 0, 0], ["Sr", "8c", 0.25, 0.25, 0.25], ["B", "6b", 0, 0.5, 0.5], ["N", "12e", 0.3198, 0, 0]], "relaxed_in": "r²SCAN", "starting_structure": "a measured one from the Crystallography Open Database", "slab": {"atoms": 84, "thickness_A": 18.2, "surface_cell": {"a": 6.45, "b": 10.53, "gamma": 90.0}}}, "ground_state": {"method": "r²SCAN", "program": "dft", "energy_above_hull_meV_per_atom": 0, "magnetic_order": "none"}, "notes_on_the_results": {"notes": ["Relaxing moves N atoms by up to 1.2 Å, so the values are of a face that has rearranged, and may no longer end as it was cut."]}, "run_times": {"this_property": ["The learned potential PET-OMat, first guess at the structure, which DFT may not use (14 atoms): 16 s on 4 vCPUs (AMD EPYC).", "The learned potential PET-OMat, screening and relaxations of candidate slabs, 4 runs (at most 128 atoms): from 1.8 min (1 face) to 5.4 min (7 faces) on 16 vCPUs (AMD EPYC), summing to 13 min.", "r²SCAN relaxation in a fixed cell, 4 runs (cell with vacuum, 6 steps): from 17 s (42 atoms, 9 k-points) to 54 s (84 atoms, 6 k-points) on 16 vCPUs, summing to 2.2 min.", "r²SCAN single point, 9 runs: from 15 s (56 atoms, 4 k-points, cell with vacuum) to 7.2 min (126 atoms, 36 k-points, cell with vacuum) on 16 vCPUs (AMD EPYC), summing to 13 min.", "r²SCAN single point, 7 runs: from 9 s (14 atoms, 64 k-points) to 75 s (14 atoms, 1,053 k-points) on 4 vCPUs (AMD EPYC), summing to 3.0 min.", "r²SCAN single point with band energies, 2 runs (cell with vacuum): 38 s (70 atoms, 9 k-points, bands at 10 k-points) and 84 s (84 atoms, 8 k-points, bands at 14 k-points) on 16 vCPUs (AMD EPYC).", "r²SCAN single point with band energies, 2 runs (14 atoms, bands at 1 k-point): 7 s (4×4×4 k-mesh) and 8 s (32 k-points) on 4 vCPUs (AMD EPYC).", "HSE06 single point with band energies (14 atoms, 4×4×4 k-mesh, bands at 1 k-point): 18 s on 16 vCPUs (AMD EPYC).", "HSE06 single point, 2 runs (4 k-points, cell with vacuum): 31 s (42 atoms) and 62 s (56 atoms) on 16 vCPUs (AMD EPYC).", "Together these used 8.7 vCPU-hours.", "These runs were for 4 cuts of its faces together."]}}